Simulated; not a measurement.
{"formula": "PdTe2", "space_group": "C2/m", "property": "Bader charges", "method": {"name": "r²SCAN+rVV10, with Bader's analysis of the density", "program": "our DFT code", "known_error": "In our tests on over 100 crystals, our DFT code's and VASP's mean charges of an element differed by 0.01 e in the median, and by about 0.3 e at most, in perchlorates, where our DFT code's match a calculation with all the electrons."}, "notes": ["Sites are numbered by element in the order of the structure's list, and are given only where an element's atoms differ by 0.05 e or more.", "A Bader charge is not an oxidation state: in a salt it's usually smaller, and in an alloy it also counts how the atoms share the space.", "Our own script averages the atoms' charges, and gives any maximum of the density on a bond between two like atoms of a non-metal or metalloid to those atoms.", "Electrons between the atoms, as in an electride, count as an atom's unless the density has a maximum there.", "The values leave out spin–orbit coupling."], "structure": {"cell": {"a": 20.728, "b": 4.081, "c": 5.35, "beta": 90.48}, "sites": [["Pd", "2a", 0, 0, 0], ["Pd", "4i", 0.3373, 0, 0.5123], ["Te", "4i", 0.1216, 0, 0.1986], ["Te", "4i", 0.2164, 0, 0.754], ["Te", "4i", 0.4565, 0, 0.2898]], "relaxed_in": "r²SCAN+rVV10", "starting_structure": "a calculated one from the Alexandria database"}, "values": {"mean_charges_e": {"Pd": -0.16, "Te": 0.08}, "charges_of_unlike_sites_e": {"Te1": 0.04, "Te2": 0.1, "Te3": 0.11}, "mean_basin_volumes_Å3": {"Pd": 18.6, "Te": 28.4}}, "ground_state": {"method": "r²SCAN+rVV10", "program": "our DFT code", "energy_above_hull_meV_per_atom": 36, "magnetic_order": "none"}, "notes_on_the_results": {"notes": ["The remaining notes are on the crystal's structure and ground state.", "The crystal lies 36 meV per atom above another structure of this formula, a measured one (COD 2004955) in space group P-3m1."]}, "run_times": {"this_property": ["Our DFT code, r²SCAN+rVV10 single point with Bader charges (9 atoms, 400 k-points): 21 s on 16 vCPUs (AMD EPYC)."]}}